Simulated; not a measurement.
{"material": "amorphous Sr₀.₆B₀.₄O₀.₇₃N₀.₃₁ on GaSb", "family": "amorphous insulators on silicon, germanium and other cubic channels", "design": {"channel": "GaSb", "host": "Sr", "guest": "B", "share": 0.4, "nitrogen": 0.3}, "what": "one periodic stack of amorphous Sr₀.₆B₀.₄O₀.₇₃N₀.₃₁ and GaSb(001), with two interfaces", "formula": "Ga48Sr51B34N30O69Sb40", "method": "A stack is periodic, with two abrupt interfaces on GaSb(001), and has no native oxide, interlayer, hydrogen or fixed charge. Both of the channel's faces end in Ga. The insulator has just enough extra anions to take the electrons of the faces' cut bonds. The insulator was melted and quenched between the faces by the learned potential PET-MAD, with every mass set to 25 u, under restraints that keep the channel whole, its back bonds free of anions, the anions apart and the film unpolarised. Then r²SCAN relaxed it for up to about eight steps at one k-point, with the channel's inner planes held, and lined up the two sides by the potentials at their atoms. The insulator's edges are medians over 6 cells of the glass alone, which PET-MAD quenched and r²SCAN relaxed. They are from PBE0 with 1/ε∞ of exact exchange, in one snapshot of PET-MAD's zero-point and 300 K vibrations. The channel's edges are HSE06's at r²SCAN's lattice, with the valence edge raised as spin–orbit coupling raises r²SCAN's. The code is our DFT code, but for the channel's lattice and spin–orbit shift and the glass's ε∞, which are VASP's.", "check_against_measurements": {"summary": "This method failed its check, against internal photoemission from one group on 12 channels and photoemission from seven groups on silicon. Between channels, a change in the insulator's conduction edge over the channel's valence edge was 0.68 eV off (root mean square), where 0.5 was allowed and predicting no change gives 0.70. A change of insulator was 0.69 eV off for electrons, against 0.64, and 0.87 for holes, against 0.92. Without silica, both were about twice as far off as predicting no change. Against internal photoemission, the conduction edges of insulators other than silica lay 0.5 eV too low on silicon, on average, and 0.5 eV too high on germanium. Barriers for holes were 0.7 eV too high on average, and Al₂O₃'s and HfO₂'s on silicon 0.9 to 2.3 eV too high. Nine of the alloy channels weren't compared, SiGe among them. The channel's gap, which the barrier for electrons subtracts, is unchecked, as are the density, the permittivity and the bonds.", "properties": {}}, "caveats": ["The potential feels no long-range field, and it sets where the ions near the interface end up, and so the interface's dipole. Melting eight pairs again in r²SCAN moved their mean barriers by up to 0.7 eV, and the standard errors leave that out.", "A stack has a gap if r²SCAN gives it over 0.3 eV at its one k-point. The others are averaged in, and the mean is unsound if they are the majority.", "By our own rule, a cell is partly crystallised if its cations' strongest Bragg peak is over half a perfect crystal's. Glassy ones have 0.15 to 0.4 of it, and some lie between.", "The hybrid's gaps of these glasses can miss those of real films by about 2 eV either way. Silica's is 9.9 eV against a measured 8.9 (Afanas'ev and Stesmans, 2000)."], "this_stack": {"electron_barrier_ev": 1.716, "hole_barrier_ev": 2.661, "r2scan_gap_at_one_k_point_ev": 1.08}, "mean_of_all_stacks": {"electron_barrier_ev": 1.733, "hole_barrier_ev": 2.643, "percent_with_a_gap": 80.0}, "partly_crystallised": false, "strongest_bragg_peak_of_the_cations": 0.121, "mean_atom_of_the_channel_faces": {"bonds_to_insulator_anions": 1.875, "bonds_to_insulator_cations": 0.0, "bonds_along_the_face": 0.0, "share_with_under_four_bonds": 0.125}, "largest_force_left_ev_angstrom": 0.632, "quench_ps": 14.4, "structure_from_learned_potential": {"lattice_angstrom": [[12.272, 0.0, 0.0], [0.0, 12.272, 0.0], [0.0, 0.0, 38.006]], "sites_fractional": [["Ga", 0.9524, 0.9762, 0.386], ["Ga", 0.2726, 0.2867, 0.4061], ["Ga", 0.0044, 0.5488, 0.4104], ["Ga", 0.1968, 0.7078, 0.3942], ["Ga", 0.515, 0.0172, 0.4054], ["Ga", 0.6823, 0.2508, 0.4223], ["Ga", 0.4753, 0.4907, 0.4057], ["Ga", 0.7767, 0.7805, 0.4103], ["Sb", 0.1172, 0.3856, 0.3677], ["Sb", 0.3751, 0.133, 0.3664], ["Sb", 0.1268, 0.882, 0.3612], ["Sb", 0.373, 0.6299, 0.3631], ["Sb", 0.6218, 0.3794, 0.368], ["Sb", 0.8559, 0.1514, 0.3674], ["Sb", 0.6287, 0.8773, 0.3671], ["Sb", 0.8702, 0.6373, 0.3648], ["Ga", 0.0018, 0.2524, 0.3256], ["Ga", 0.257, 0.0085, 0.3228], ["Ga", 0.9989, 0.7499, 0.3222], ["Ga", 0.2465, 0.4963, 0.3242], ["Ga", 0.5013, 0.2517, 0.3242], ["Ga", 0.7517, 0.0051, 0.325], ["Ga", 0.5039, 0.7549, 0.3242], ["Ga", 0.7526, 0.5024, 0.3249], ["Sb", 0.125, 0.125, 0.2825], ["Sb", 0.375, 0.375, 0.2825], ["Sb", 0.125, 0.625, 0.2825], ["Sb", 0.375, 0.875, 0.2825], ["Sb", 0.625, 0.125, 0.2825], ["Sb", 0.875, 0.375, 0.2825], ["Sb", 0.625, 0.625, 0.2825], ["Sb", 0.875, 0.875, 0.2825], ["Ga", 0.0, 0.0, 0.2422], ["Ga", 0.25, 0.25, 0.2422], ["Ga", 0.0, 0.5, 0.2422], ["Ga", 0.25, 0.75, 0.2422], ["Ga", 0.5, 0.0, 0.2422], ["Ga", 0.75, 0.25, 0.2422], ["Ga", 0.5, 0.5, 0.2422], ["Ga", 0.75, 0.75, 0.2422], ["Sb", 0.125, 0.375, 0.2018], ["Sb", 0.375, 0.125, 0.2018], ["Sb", 0.125, 0.875, 0.2018], ["Sb", 0.375, 0.625, 0.2018], ["Sb", 0.625, 0.375, 0.2018], ["Sb", 0.875, 0.125, 0.2018], ["Sb", 0.625, 0.875, 0.2018], ["Sb", 0.875, 0.625, 0.2018], ["Ga", 0.0, 0.25, 0.1614], ["Ga", 0.25, 0.0, 0.1614], ["Ga", 0.0, 0.75, 0.1614], ["Ga", 0.25, 0.5, 0.1614], ["Ga", 0.5, 0.25, 0.1614], ["Ga", 0.75, 0.0, 0.1614], ["Ga", 0.5, 0.75, 0.1614], ["Ga", 0.75, 0.5, 0.1614], ["Sb", 0.125, 0.125, 0.1211], ["Sb", 0.375, 0.375, 0.1211], ["Sb", 0.125, 0.625, 0.1211], ["Sb", 0.375, 0.875, 0.1211], ["Sb", 0.625, 0.125, 0.1211], ["Sb", 0.875, 0.375, 0.1211], ["Sb", 0.625, 0.625, 0.1211], ["Sb", 0.875, 0.875, 0.1211], ["Ga", 0.9949, 0.9986, 0.0788], ["Ga", 0.2459, 0.2517, 0.0809], ["Ga", 0.0014, 0.4949, 0.0788], ["Ga", 0.2563, 0.7487, 0.0796], ["Ga", 0.4973, 0.9969, 0.079], ["Ga", 0.753, 0.2493, 0.0796], ["Ga", 0.4941, 0.5061, 0.0826], ["Ga", 0.7555, 0.7515, 0.0781], ["Sb", 0.1279, 0.3687, 0.0371], ["Sb", 0.3544, 0.1178, 0.0398], ["Sb", 0.1221, 0.8664, 0.0392], ["Sb", 0.386, 0.6281, 0.0388], ["Sb", 0.6226, 0.3869, 0.0445], ["Sb", 0.8714, 0.1238, 0.0351], ["Sb", 0.6194, 0.8693, 0.0369], ["Sb", 0.8824, 0.6218, 0.0375], ["Ga", 0.0309, 0.2168, 0.9946], ["Ga", 0.1912, 0.0254, 0.9975], ["Ga", 0.0529, 0.7001, 0.9976], ["Ga", 0.2671, 0.4946, 0.9991], ["Ga", 0.4999, 0.2462, 0.0126], ["Ga", 0.6871, 0.0415, 0.9998], ["Ga", 0.5395, 0.7122, 0.9927], ["Ga", 0.722, 0.5232, 0.0004], ["N", 0.7882, 0.4278, 0.9662], ["Sr", 0.8609, 0.8111, 0.7692], ["B", 0.7138, 0.8775, 0.6059], ["Sr", 0.3398, 0.8306, 0.4752], ["Sr", 0.8786, 0.176, 0.7574], ["O", 0.7731, 0.9314, 0.7169], ["N", 0.5911, 0.2434, 0.8317], ["O", 0.4575, 0.965, 0.4474], ["Sr", 0.6421, 0.7315, 0.655], ["B", 0.6239, 0.241, 0.7085], ["Sr", 0.2311, 0.4918, 0.4575], ["O", 0.2643, 0.2788, 0.746], ["N", 0.5905, 0.1569, 0.9863], ["O", 0.4669, 0.7796, 0.9568], ["Sr", 0.2347, 0.469, 0.7148], ["N", 0.9381, 0.269, 0.5826], ["O", 0.3024, 0.7855, 0.6364], ["N", 0.7005, 0.0528, 0.9454], ["Sr", 0.7364, 0.5411, 0.466], ["Sr", 0.3103, 0.7595, 0.7015], ["Sr", 0.267, 0.2816, 0.9416], ["O", 0.6118, 0.1181, 0.4261], ["O", 0.7296, 0.2219, 0.718], ["O", 0.1026, 0.8162, 0.915], ["Sr", 0.9147, 0.5519, 0.8178], ["N", 0.1843, 0.2806, 0.6864], ["B", 0.4532, 0.2272, 0.6082], ["N", 0.5168, 0.6093, 0.5101], ["B", 0.8471, 0.1977, 0.5968], ["B", 0.7449, 0.4766, 0.8715], ["O", 0.537, 0.547, 0.6317], ["Sr", 0.3945, 0.225, 0.6909], ["O", 0.9758, 0.7784, 0.9625], ["B", 0.1131, 0.5349, 0.9496], ["N", 0.9268, 0.4845, 0.4473], ["O", 0.3048, 0.3598, 0.8286], ["B", 0.088, 0.03, 0.6211], ["Sr", 0.6714, 0.3493, 0.637], ["Sr", 0.1045, 0.0978, 0.8824], ["N", 0.5246, 0.7898, 0.7061], ["O", 0.6661, 0.4281, 0.892], ["Sr", 0.5362, 0.4517, 0.9416], ["Sr", 0.5967, 0.0859, 0.5688], ["O", 0.5891, 0.2025, 0.6755], ["Sr", 0.219, 0.8051, 0.5739], ["O", 0.8187, 0.2086, 0.6315], ["O", 0.9124, 0.0573, 0.7014], ["O", 0.4387, 0.0761, 0.7416], ["N", 0.3656, 0.462, 0.6618], ["B", 0.6662, 0.9933, 0.9162], ["O", 0.2799, 0.9399, 0.9605], ["O", 0.3451, 0.1041, 0.8176], ["B", 0.8694, 0.3606, 0.9645], ["O", 0.7164, 0.5523, 0.8465], ["Sr", 0.9895, 0.2321, 0.6742], ["Sr", 0.1422, 0.2683, 0.7979], ["B", 0.9848, 0.3961, 0.7585], ["B", 0.3464, 0.0159, 0.7389], ["O", 0.408, 0.9521, 0.571], ["O", 0.8186, 0.9085, 0.5087], ["O", 0.8313, 0.6114, 0.7641], ["Sr", 0.9148, 0.9778, 0.5576], ["N", 0.9016, 0.7934, 0.905], ["O", 0.0491, 0.0212, 0.5048], ["Sr", 0.1294, 0.7512, 0.8556], ["N", 0.1605, 0.6006, 0.9779], ["B", 0.1538, 0.9799, 0.5058], ["O", 0.1692, 0.8683, 0.5056], ["Sr", 0.9625, 0.8428, 0.4747], ["O", 0.368, 0.3984, 0.4207], ["Sr", 0.8849, 0.6242, 0.591], ["O", 0.5583, 0.9127, 0.5315], ["O", 0.1434, 0.6492, 0.6896], ["O", 0.5871, 0.2085, 0.9225], ["O", 0.6875, 0.854, 0.7955], ["Sr", 0.1079, 0.0062, 0.7189], ["B", 0.2953, 0.0048, 0.9352], ["O", 0.4892, 0.4671, 0.7835], ["Sr", 0.9701, 0.5871, 0.7174], ["B", 0.5394, 0.7019, 0.7255], ["N", 0.4138, 0.7757, 0.5397], ["Sr", 0.6606, 0.9872, 0.4781], ["O", 0.0216, 0.4236, 0.6145], ["N", 0.7915, 0.8193, 0.5895], ["N", 0.5301, 0.2871, 0.5922], ["Sr", 0.6285, 0.6748, 0.8055], ["O", 0.3567, 0.5753, 0.7515], ["B", 0.0011, 0.7909, 0.927], ["Sr", 0.1102, 0.4822, 0.5583], ["Sr", 0.4367, 0.2572, 0.7802], ["Sr", 0.4736, 0.1255, 0.8721], ["O", 0.0892, 0.9898, 0.6544], ["O", 0.104, 0.9561, 0.5924], ["O", 0.921, 0.3872, 0.7287], ["O", 0.1305, 0.2558, 0.5616], ["N", 0.0739, 0.1439, 0.6121], ["Sr", 0.5827, 0.7483, 0.9117], ["B", 0.6188, 0.1478, 0.9502], ["Sr", 0.1082, 0.2157, 0.4953], ["O", 0.5535, 0.3018, 0.7284], ["B", 0.4016, 0.6425, 0.8716], ["O", 0.0784, 0.4613, 0.7588], ["O", 0.2438, 0.0516, 0.5071], ["N", 0.112, 0.117, 0.967], ["Sr", 0.0565, 0.4379, 0.8849], ["Sr", 0.7322, 0.0685, 0.6678], ["O", 0.2808, 0.4797, 0.5821], ["N", 0.1192, 0.6386, 0.4275], ["O", 0.3064, 0.0684, 0.9095], ["O", 0.4421, 0.6285, 0.8378], ["Sr", 0.4011, 0.1401, 0.4726], ["B", 0.6582, 0.1807, 0.8144], ["N", 0.1538, 0.0408, 0.8186], ["O", 0.1817, 0.2778, 0.8705], ["N", 0.9143, 0.7691, 0.8355], ["O", 0.7352, 0.4874, 0.68], ["O", 0.7544, 0.7367, 0.4552], ["Sr", 0.7716, 0.2528, 0.8976], ["N", 0.5841, 0.166, 0.5068], ["N", 0.642, 0.6186, 0.9702], ["Sr", 0.7133, 0.7558, 0.5274], ["B", 0.177, 0.251, 0.7221], ["B", 0.0501, 0.2179, 0.5846], ["Sr", 0.2533, 0.0906, 0.5727], ["Sr", 0.8402, 0.6097, 0.935], ["B", 0.9306, 0.3768, 0.6009], ["O", 0.9539, 0.3445, 0.7897], ["N", 0.3757, 0.1622, 0.6222], ["O", 0.3722, 0.4046, 0.9768], ["B", 0.4635, 0.8844, 0.5483], ["Sr", 0.4184, 0.9445, 0.6399], ["O", 0.9115, 0.0976, 0.8891], ["O", 0.2704, 0.0041, 0.7674], ["O", 0.5346, 0.5449, 0.4484], ["Sr", 0.0256, 0.7975, 0.651], ["O", 0.8537, 0.4463, 0.8764], ["B", 0.4648, 0.6911, 0.526], ["Sr", 0.4623, 0.4693, 0.5714], ["O", 0.2416, 0.2449, 0.4514], ["O", 0.3105, 0.7052, 0.8775], ["Sr", 0.2233, 0.6036, 0.6317], ["B", 0.7967, 0.5646, 0.6684], ["O", 0.4569, 0.5911, 0.8992], ["B", 0.9949, 0.4535, 0.473], ["B", 0.8818, 0.9512, 0.7096], ["B", 0.4535, 0.506, 0.6485], ["N", 0.8521, 0.6503, 0.6587], ["O", 0.3691, 0.6335, 0.4664], ["N", 0.6331, 0.9249, 0.6249], ["Sr", 0.2733, 0.5444, 0.8095], ["N", 0.9619, 0.0, 0.7877], ["O", 0.8847, 0.8906, 0.4181], ["Sr", 0.2279, 0.3222, 0.625], ["N", 0.7016, 0.3079, 0.4683], ["O", 0.0208, 0.5651, 0.9319], ["O", 0.7228, 0.1145, 0.7981], ["Sr", 0.7081, 0.4486, 0.7431], ["O", 0.1672, 0.4429, 0.9385], ["N", 0.0664, 0.4203, 0.497], ["B", 0.0569, 0.0156, 0.8023], ["O", 0.0868, 0.1968, 0.7378], ["O", 0.9436, 0.2892, 0.9569], ["O", 0.3128, 0.9656, 0.7083], ["N", 0.555, 0.6108, 0.745], ["B", 0.2874, 0.3133, 0.8615], ["N", 0.632, 0.9454, 0.8877], ["O", 0.3726, 0.3041, 0.8849], ["B", 0.4638, 0.5481, 0.7598], ["B", 0.9054, 0.7791, 0.8695], ["B", 0.6405, 0.2377, 0.4884], ["Sr", 0.6063, 0.9542, 0.7506], ["Sr", 0.8087, 0.3737, 0.535], ["Sr", 0.7926, 0.9658, 0.8395], ["Sr", 0.9095, 0.0013, 0.9426], ["B", 0.2627, 0.0495, 0.8023], ["O", 0.08, 0.6732, 0.5914], ["Sr", 0.2858, 0.7321, 0.9412], ["O", 0.8294, 0.4261, 0.5985], ["O", 0.104, 0.5688, 0.8408], ["O", 0.7945, 0.1307, 0.5739], ["O", 0.9577, 0.8672, 0.7109], ["B", 0.471, 0.5955, 0.4736], ["O", 0.7964, 0.565, 0.5295], ["Sr", 0.5145, 0.436, 0.8487]]}, "structure_after_r2scan": {"lattice_angstrom": [[12.272, 0.0, 0.0], [0.0, 12.272, 0.0], [0.0, 0.0, 38.006]], "sites_fractional": [["Ga", 0.9468, 0.9706, 0.3876], ["Ga", 0.2697, 0.2763, 0.4047], ["Ga", 0.9987, 0.5454, 0.4085], ["Ga", 0.1917, 0.7021, 0.3939], ["Ga", 0.5156, 0.0114, 0.4023], ["Ga", 0.6906, 0.2374, 0.419], ["Ga", 0.468, 0.4816, 0.402], ["Ga", 0.7665, 0.775, 0.4078], ["Sb", 0.1145, 0.3818, 0.3674], ["Sb", 0.375, 0.1298, 0.3649], ["Sb", 0.1237, 0.8813, 0.3624], ["Sb", 0.3693, 0.6293, 0.3623], ["Sb", 0.621, 0.3742, 0.3672], ["Sb", 0.8564, 0.1471, 0.3673], ["Sb", 0.6268, 0.8747, 0.3639], ["Sb", 0.8673, 0.6356, 0.3633], ["Ga", 0.0008, 0.251, 0.3249], ["Ga", 0.2544, 0.0058, 0.3227], ["Ga", 0.9977, 0.7494, 0.3219], ["Ga", 0.2437, 0.4939, 0.3239], ["Ga", 0.501, 0.2509, 0.3236], ["Ga", 0.7512, 0.0041, 0.3241], ["Ga", 0.5008, 0.752, 0.3229], ["Ga", 0.7492, 0.4989, 0.3244], ["Sb", 0.125, 0.125, 0.2825], ["Sb", 0.375, 0.375, 0.2825], ["Sb", 0.125, 0.625, 0.2825], ["Sb", 0.375, 0.875, 0.2825], ["Sb", 0.625, 0.125, 0.2825], ["Sb", 0.875, 0.375, 0.2825], ["Sb", 0.625, 0.625, 0.2825], ["Sb", 0.875, 0.875, 0.2825], ["Ga", 0.0, 0.0, 0.2422], ["Ga", 0.25, 0.25, 0.2422], ["Ga", 0.0, 0.5, 0.2422], ["Ga", 0.25, 0.75, 0.2422], ["Ga", 0.5, 0.0, 0.2422], ["Ga", 0.75, 0.25, 0.2422], ["Ga", 0.5, 0.5, 0.2422], ["Ga", 0.75, 0.75, 0.2422], ["Sb", 0.125, 0.375, 0.2018], ["Sb", 0.375, 0.125, 0.2018], ["Sb", 0.125, 0.875, 0.2018], ["Sb", 0.375, 0.625, 0.2018], ["Sb", 0.625, 0.375, 0.2018], ["Sb", 0.875, 0.125, 0.2018], ["Sb", 0.625, 0.875, 0.2018], ["Sb", 0.875, 0.625, 0.2018], ["Ga", 0.0, 0.25, 0.1614], ["Ga", 0.25, 0.0, 0.1614], ["Ga", 0.0, 0.75, 0.1614], ["Ga", 0.25, 0.5, 0.1614], ["Ga", 0.5, 0.25, 0.1614], ["Ga", 0.75, 0.0, 0.1614], ["Ga", 0.5, 0.75, 0.1614], ["Ga", 0.75, 0.5, 0.1614], ["Sb", 0.125, 0.125, 0.1211], ["Sb", 0.375, 0.375, 0.1211], ["Sb", 0.125, 0.625, 0.1211], ["Sb", 0.375, 0.875, 0.1211], ["Sb", 0.625, 0.125, 0.1211], ["Sb", 0.875, 0.375, 0.1211], ["Sb", 0.625, 0.625, 0.1211], ["Sb", 0.875, 0.875, 0.1211], ["Ga", 0.995, 0.9977, 0.0792], ["Ga", 0.2484, 0.2513, 0.0815], ["Ga", 0.9967, 0.5011, 0.0797], ["Ga", 0.2578, 0.7459, 0.0784], ["Ga", 0.4982, 0.9967, 0.0793], ["Ga", 0.7518, 0.251, 0.0796], ["Ga", 0.498, 0.5012, 0.0814], ["Ga", 0.7515, 0.7565, 0.0786], ["Sb", 0.1208, 0.369, 0.0394], ["Sb", 0.3671, 0.1265, 0.0411], ["Sb", 0.1255, 0.8712, 0.0389], ["Sb", 0.3846, 0.6174, 0.0355], ["Sb", 0.6241, 0.3816, 0.0425], ["Sb", 0.8668, 0.1193, 0.0366], ["Sb", 0.6179, 0.871, 0.036], ["Sb", 0.8776, 0.6276, 0.0382], ["Ga", 0.0306, 0.2136, 0.9995], ["Ga", 0.2057, 0.0386, 0.0028], ["Ga", 0.0361, 0.7179, 0.998], ["Ga", 0.2358, 0.4992, 0.9982], ["Ga", 0.4906, 0.2614, 0.0038], ["Ga", 0.6832, 0.0453, 0.9984], ["Ga", 0.547, 0.7062, 0.9926], ["Ga", 0.7268, 0.5211, 0.9999], ["N", 0.8025, 0.4277, 0.9672], ["Sr", 0.8764, 0.8078, 0.7639], ["B", 0.7156, 0.8674, 0.6017], ["Sr", 0.3473, 0.8168, 0.4715], ["Sr", 0.8919, 0.1713, 0.754], ["O", 0.7843, 0.8994, 0.7014], ["N", 0.5909, 0.243, 0.8283], ["O", 0.4609, 0.9541, 0.4437], ["Sr", 0.6978, 0.7583, 0.6624], ["B", 0.6363, 0.2232, 0.7077], ["Sr", 0.2224, 0.4797, 0.4546], ["O", 0.2731, 0.2687, 0.7422], ["N", 0.5914, 0.1606, 0.983], ["O", 0.4731, 0.7806, 0.9586], ["Sr", 0.2399, 0.4553, 0.7104], ["N", 0.9554, 0.248, 0.5744], ["O", 0.29, 0.7711, 0.6333], ["N", 0.7114, 0.0553, 0.9445], ["Sr", 0.7254, 0.5343, 0.463], ["Sr", 0.3247, 0.7372, 0.6989], ["Sr", 0.2713, 0.276, 0.9398], ["O", 0.6188, 0.1059, 0.422], ["O", 0.7229, 0.1651, 0.7209], ["O", 0.0821, 0.8618, 0.9147], ["Sr", 0.9198, 0.5424, 0.8128], ["N", 0.1978, 0.2655, 0.6818], ["B", 0.4643, 0.2007, 0.6037], ["N", 0.5136, 0.5829, 0.5069], ["B", 0.8644, 0.1809, 0.5903], ["B", 0.7518, 0.4701, 0.8666], ["O", 0.5456, 0.4972, 0.6224], ["Sr", 0.4104, 0.2251, 0.6858], ["O", 0.9629, 0.7823, 0.9593], ["B", 0.1239, 0.5507, 0.9481], ["N", 0.9178, 0.4794, 0.4443], ["O", 0.3045, 0.3423, 0.8271], ["B", 0.1005, 0.0124, 0.6163], ["Sr", 0.6867, 0.3381, 0.6279], ["Sr", 0.1169, 0.0697, 0.8776], ["N", 0.5399, 0.7834, 0.7041], ["O", 0.6764, 0.4222, 0.8881], ["Sr", 0.5509, 0.4388, 0.9373], ["Sr", 0.6101, 0.0668, 0.5637], ["O", 0.611, 0.2107, 0.672], ["Sr", 0.228, 0.783, 0.5682], ["O", 0.84, 0.1983, 0.6253], ["O", 0.9204, 0.0382, 0.6974], ["O", 0.4471, 0.0669, 0.7338], ["N", 0.3745, 0.4446, 0.6594], ["B", 0.6795, 0.9946, 0.9151], ["O", 0.2981, 0.9566, 0.9653], ["O", 0.3598, 0.0896, 0.8144], ["B", 0.8676, 0.3453, 0.9653], ["O", 0.7197, 0.5313, 0.838], ["Sr", 0.0175, 0.1889, 0.6637], ["Sr", 0.1547, 0.2449, 0.7939], ["B", 0.9923, 0.3902, 0.7597], ["B", 0.3584, 0.0006, 0.7336], ["O", 0.4143, 0.9304, 0.5671], ["O", 0.8274, 0.8855, 0.5056], ["O", 0.8274, 0.6131, 0.7605], ["Sr", 0.9232, 0.9542, 0.5547], ["N", 0.9055, 0.7713, 0.8995], ["O", 0.0548, 0.0006, 0.4999], ["Sr", 0.1338, 0.7095, 0.8687], ["N", 0.1408, 0.6172, 0.9791], ["B", 0.159, 0.9588, 0.5012], ["O", 0.1734, 0.8468, 0.5016], ["Sr", 0.9724, 0.8224, 0.4715], ["O", 0.359, 0.3932, 0.4172], ["Sr", 0.8938, 0.6144, 0.5888], ["O", 0.5616, 0.8931, 0.5262], ["O", 0.1545, 0.6286, 0.6854], ["O", 0.6012, 0.2091, 0.9187], ["O", 0.7044, 0.8666, 0.7879], ["Sr", 0.1194, 0.9901, 0.7176], ["B", 0.3079, 0.0136, 0.9379], ["O", 0.472, 0.4633, 0.7804], ["Sr", 0.9753, 0.5762, 0.7127], ["B", 0.5494, 0.6979, 0.7248], ["N", 0.4193, 0.7551, 0.5364], ["Sr", 0.6685, 0.9622, 0.4728], ["O", 0.0471, 0.3905, 0.6096], ["N", 0.7928, 0.8047, 0.5869], ["N", 0.541, 0.2572, 0.5864], ["Sr", 0.6598, 0.6806, 0.8004], ["O", 0.3565, 0.5805, 0.7458], ["B", 0.9895, 0.8058, 0.9242], ["Sr", 0.1229, 0.4641, 0.554], ["Sr", 0.4463, 0.2472, 0.7762], ["Sr", 0.4812, 0.1232, 0.869], ["O", 0.1001, 0.9898, 0.6516], ["O", 0.1126, 0.927, 0.5915], ["O", 0.9137, 0.3848, 0.7338], ["O", 0.1501, 0.2382, 0.555], ["N", 0.0918, 0.1214, 0.6032], ["Sr", 0.5857, 0.7471, 0.9125], ["B", 0.6276, 0.1506, 0.9476], ["Sr", 0.1064, 0.1971, 0.4921], ["O", 0.5733, 0.2916, 0.7278], ["B", 0.3931, 0.629, 0.877], ["O", 0.0834, 0.4581, 0.7562], ["O", 0.2497, 0.0286, 0.5021], ["N", 0.1217, 0.1241, 0.9723], ["Sr", 0.0617, 0.4187, 0.8797], ["Sr", 0.7436, 0.0648, 0.6611], ["O", 0.2961, 0.459, 0.5768], ["N", 0.1116, 0.6352, 0.4271], ["O", 0.3145, 0.0699, 0.9104], ["O", 0.3922, 0.61, 0.8414], ["Sr", 0.4038, 0.125, 0.47], ["B", 0.6759, 0.192, 0.8158], ["N", 0.168, 0.0319, 0.8137], ["O", 0.1911, 0.2638, 0.8727], ["N", 0.9014, 0.753, 0.8298], ["O", 0.7417, 0.4622, 0.676], ["O", 0.7275, 0.7319, 0.4513], ["Sr", 0.7771, 0.241, 0.888], ["N", 0.5888, 0.1454, 0.5017], ["N", 0.648, 0.6143, 0.9692], ["Sr", 0.7136, 0.741, 0.5259], ["B", 0.1881, 0.2371, 0.7175], ["B", 0.0673, 0.1986, 0.5768], ["Sr", 0.267, 0.0705, 0.568], ["Sr", 0.8617, 0.5964, 0.9321], ["B", 0.9535, 0.3545, 0.5941], ["O", 0.9771, 0.3333, 0.7911], ["N", 0.3861, 0.1406, 0.6194], ["O", 0.4084, 0.3554, 0.9763], ["B", 0.4692, 0.8639, 0.544], ["Sr", 0.4249, 0.9267, 0.6359], ["O", 0.9273, 0.0999, 0.8876], ["O", 0.287, 0.9909, 0.7636], ["O", 0.5283, 0.5266, 0.445], ["Sr", 0.0761, 0.7874, 0.6467], ["O", 0.8628, 0.4512, 0.8738], ["B", 0.4655, 0.6679, 0.5225], ["Sr", 0.4767, 0.4386, 0.5632], ["O", 0.2439, 0.2367, 0.4504], ["O", 0.3159, 0.695, 0.8933], ["Sr", 0.2363, 0.5801, 0.6271], ["B", 0.8016, 0.5402, 0.6641], ["O", 0.4786, 0.5832, 0.8966], ["B", 0.9842, 0.4401, 0.4693], ["B", 0.8946, 0.9291, 0.7002], ["B", 0.463, 0.4724, 0.6422], ["N", 0.8612, 0.6245, 0.6554], ["O", 0.3639, 0.6152, 0.4644], ["N", 0.6396, 0.9207, 0.6209], ["Sr", 0.2639, 0.5218, 0.8018], ["N", 0.9733, 0.9895, 0.7847], ["O", 0.8758, 0.8823, 0.4178], ["Sr", 0.2428, 0.3039, 0.6199], ["N", 0.7106, 0.2902, 0.4657], ["O", 0.058, 0.573, 0.92], ["O", 0.7626, 0.1391, 0.8069], ["Sr", 0.7069, 0.4513, 0.7396], ["O", 0.1891, 0.4549, 0.9488], ["N", 0.0478, 0.3998, 0.4945], ["B", 0.0698, 0.0045, 0.7985], ["O", 0.0976, 0.1823, 0.7328], ["O", 0.9327, 0.2641, 0.959], ["O", 0.3222, 0.9417, 0.7051], ["N", 0.5577, 0.6097, 0.7464], ["B", 0.2935, 0.3024, 0.8609], ["N", 0.6454, 0.9473, 0.8864], ["O", 0.381, 0.3015, 0.8837], ["B", 0.4594, 0.5487, 0.7573], ["B", 0.903, 0.762, 0.8639], ["B", 0.6476, 0.2181, 0.4847], ["Sr", 0.6217, 0.9565, 0.7405], ["Sr", 0.8344, 0.368, 0.5263], ["Sr", 0.8071, 0.962, 0.8357], ["Sr", 0.9299, 0.0306, 0.9447], ["B", 0.2784, 0.0365, 0.798], ["O", 0.0931, 0.6483, 0.5853], ["Sr", 0.2873, 0.7552, 0.9523], ["O", 0.8582, 0.4132, 0.5905], ["O", 0.1062, 0.5479, 0.839], ["O", 0.8085, 0.1084, 0.5703], ["O", 0.9741, 0.8496, 0.7047], ["B", 0.4655, 0.5746, 0.4708], ["O", 0.7929, 0.5561, 0.5243], ["Sr", 0.5135, 0.4392, 0.8449]]}, "definitions": "The barrier for holes is the channel's valence edge less the insulator's, and that for electrons is the insulator's conduction edge less the channel's. By our own rule, the glass's valence edge passes over one filled level for every 20 anions, which in oxides usually puts it 0.2 to 0.7 eV under the highest, and with nitrogen can put it further. Its conduction edge passes over up to as many empty levels that are spread over fewer than ten atoms.", "run_times": ["r²SCAN and HSE06 on the channel's crystal in our DFT code (8 atoms): 64 s on 16 vCPUs (AMD EPYC).", "melt, quench and vibrations of the glass with PET-MAD, 6 runs (117 atoms): 957 to 3,078 s each on 4 vCPUs (AMD EPYC, Intel Xeon).", "r²SCAN relaxation of the glass in our DFT code, 6 runs (117 atoms): 251 to 1,300 s each on 16 vCPUs (AMD EPYC, Intel Xeon).", "levels of the glass in our DFT code, once with HSE06 and twice with dielectric-dependent PBE0, 6 runs (117 atoms): 230 to 487 s each on 16 vCPUs (AMD EPYC, Intel Xeon).", "melt and quench of the insulator on the channel with PET-MAD, 10 runs (272 atoms): 615 to 1,948 s each on 16 vCPUs (AMD EPYC, Intel Xeon).", "r²SCAN relaxation of the stack in our DFT code, 10 runs (272 atoms): 519 to 1,166 s each on 16 vCPUs (AMD EPYC, Intel Xeon)."]}